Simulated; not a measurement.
{"series": "on α-cristobalite SiO₂(101) with 4.9 single silanols per nm²: first BCl₃ binds at O–H and loses Cl as HCl; then H₂O replaces the grafted group's Cl with OH, releasing HCl (twice); and in this step MCl₄ binds at the grafted group's O–H and loses Cl as HCl", "what_changes": "the central atom M", "about": "These values are gathered from the members' own records, and the series may have further members that aren't given here. A pair of members is compared in the methods that have both. The methods disagree on it if two put it in opposite orders, each by more than any stated margin, and it's otherwise too close to tell if one is within that margin. Signs are counted likewise. A percentage is null where the mean size is within the margin. Agreement between methods doesn't show that they're right.", "quantities": [{"quantity": "the barrier from the lowest earlier minimum on the surface to the saddle, in eV", "methods_and_checks": ["Plane-wave PAW DFT on slabs in VASP 6.6.1, with no zero-point terms. A learned potential proposed the structures, r²SCAN+rVV10 converged them, and any other method is a single point on those. This sort of step missed our check against measurements. Against 4 measured apparent activation energies, of silanes with silica's OH and of water with Al–CH₃, with zero-point terms added, r²SCAN+rVV10 was off by 0.27 eV on average (31% of their mean size), and too low in 2. On the same structures the error was 0.26 eV (30%) in HSE06-D3(BJ), 0.28 eV (33%) in rev-vdW-DF2, 0.48 eV (56%) in RPBE. Of 5 differences over 0.3 eV between those cases, r²SCAN+rVV10 had the right sign in 3, and was off by 0.45 eV (55%) on average. One reference was measured in supercritical CO₂, and one is our slope through two measured rates. No barrier of a metal precursor, or on a nitride, was checked. As a rough test of energies, one molecule's ligand exchanges in r²SCAN+rVV10 released this share of a whole cycle's measured heat, which includes the film's condensation: 72% for Al₂O₃. These checks, and any counts of repeated searches, are from calculations in our DFT code, another code. On our DFT code's structures for 81 cases, VASP's barriers and energies differed from that code's by a mean 0.016 eV in r²SCAN+rVV10 (1.4% of their mean size), by 0.009 eV or less in HSE06-D3(BJ) and RPBE (under 1%), and by 0.031 eV in rev-vdW-DF2 (3%). In the 38 quickest of 64 cases that were repeated whole, r²SCAN+rVV10's values differed by a median 0.013 eV (1%). But three of those searches ended with another path or site, and had values up to fourfold, or 1.5 eV, apart. RPBE has no dispersion term, so can put a state that dispersion binds, as it does a large adsorbed molecule, far too high. The methods' agreement is therefore also counted without it."], "members": [{"member": "Si", "r²SCAN+rVV10": 1.09, "HSE06-D3(BJ)": 1.18, "rev-vdW-DF2": 1.05, "RPBE": 1.11}, {"member": "Ti", "r²SCAN+rVV10": 0.88, "HSE06-D3(BJ)": 0.92, "rev-vdW-DF2": 0.78, "RPBE": 0.84}, {"member": "Zr", "r²SCAN+rVV10": 0.9, "HSE06-D3(BJ)": 0.93, "rev-vdW-DF2": 0.78, "RPBE": 0.8}], "agreement": {"margin": 0.03, "all methods but RPBE": {"on_each_member's_sign": {"agree": 3, "disagree": 0}, "on_each_pair's_order": {"agree": 2, "disagree": 0, "too_close_to_tell": 1}}, "all methods": {"on_each_member's_sign": {"agree": 3, "disagree": 0}, "on_each_pair's_order": {"agree": 2, "disagree": 0, "too_close_to_tell": 1}}, "HSE06-D3(BJ) against r²SCAN+rVV10": {"on_each_member's_sign": {"agree": 3, "disagree": 0}, "on_each_pair's_order": {"agree": 2, "disagree": 0, "too_close_to_tell": 1}, "mean_difference": 0.0533, "mean_absolute_difference_as_percent_of_the_mean_size": 5.6, "mean_absolute_difference_in_changes_between_members_as_percent_of_their_mean_size": 28.6}, "rev-vdW-DF2 against r²SCAN+rVV10": {"on_each_member's_sign": {"agree": 3, "disagree": 0}, "on_each_pair's_order": {"agree": 2, "disagree": 0, "too_close_to_tell": 1}, "mean_difference": -0.0867, "mean_absolute_difference_as_percent_of_the_mean_size": 9.1, "mean_absolute_difference_in_changes_between_members_as_percent_of_their_mean_size": 38.1}, "RPBE against r²SCAN+rVV10": {"on_each_member's_sign": {"agree": 3, "disagree": 0}, "on_each_pair's_order": {"agree": 2, "disagree": 0, "too_close_to_tell": 1}, "mean_difference": -0.04, "mean_absolute_difference_as_percent_of_the_mean_size": 5.6, "mean_absolute_difference_in_changes_between_members_as_percent_of_their_mean_size": 57.1}}}, {"quantity": "the largest rise on the whole way from the reactants to the products, any desorption included, in eV", "methods_and_checks": ["Plane-wave PAW DFT on slabs in VASP 6.6.1, with no zero-point terms. A learned potential proposed the structures, r²SCAN+rVV10 converged them, and any other method is a single point on those. This sort of step missed our check against measurements. Against 4 measured apparent activation energies, of silanes with silica's OH and of water with Al–CH₃, with zero-point terms added, r²SCAN+rVV10 was off by 0.27 eV on average (31% of their mean size), and too low in 2. On the same structures the error was 0.26 eV (30%) in HSE06-D3(BJ), 0.28 eV (33%) in rev-vdW-DF2, 0.48 eV (56%) in RPBE. Of 5 differences over 0.3 eV between those cases, r²SCAN+rVV10 had the right sign in 3, and was off by 0.45 eV (55%) on average. One reference was measured in supercritical CO₂, and one is our slope through two measured rates. No barrier of a metal precursor, or on a nitride, was checked. As a rough test of energies, one molecule's ligand exchanges in r²SCAN+rVV10 released this share of a whole cycle's measured heat, which includes the film's condensation: 72% for Al₂O₃. These checks, and any counts of repeated searches, are from calculations in our DFT code, another code. On our DFT code's structures for 81 cases, VASP's barriers and energies differed from that code's by a mean 0.016 eV in r²SCAN+rVV10 (1.4% of their mean size), by 0.009 eV or less in HSE06-D3(BJ) and RPBE (under 1%), and by 0.031 eV in rev-vdW-DF2 (3%). In the 38 quickest of 64 cases that were repeated whole, r²SCAN+rVV10's values differed by a median 0.013 eV (1%). But three of those searches ended with another path or site, and had values up to fourfold, or 1.5 eV, apart. RPBE has no dispersion term, so can put a state that dispersion binds, as it does a large adsorbed molecule, far too high. The methods' agreement is therefore also counted without it."], "members": [{"member": "Si", "r²SCAN+rVV10": 1.09, "HSE06-D3(BJ)": 1.18, "rev-vdW-DF2": 1.05, "RPBE": 1.4}, {"member": "Ti", "r²SCAN+rVV10": 0.97, "HSE06-D3(BJ)": 0.92, "rev-vdW-DF2": 0.82, "RPBE": 1.37}, {"member": "Zr", "r²SCAN+rVV10": 1.24, "HSE06-D3(BJ)": 1.15, "rev-vdW-DF2": 1.06, "RPBE": 0.82}], "agreement": {"margin": 0.03, "all methods but RPBE": {"on_each_member's_sign": {"agree": 3, "disagree": 0}, "on_each_pair's_order": {"agree": 2, "disagree": 0, "too_close_to_tell": 1}}, "all methods": {"on_each_member's_sign": {"agree": 3, "disagree": 0}, "on_each_pair's_order": {"agree": 0, "disagree": 2, "too_close_to_tell": 1}}, "HSE06-D3(BJ) against r²SCAN+rVV10": {"on_each_member's_sign": {"agree": 3, "disagree": 0}, "on_each_pair's_order": {"agree": 2, "disagree": 0, "too_close_to_tell": 1}, "mean_difference": -0.0167, "mean_absolute_difference_as_percent_of_the_mean_size": 7.0, "mean_absolute_difference_in_changes_between_members_as_percent_of_their_mean_size": 66.7}, "rev-vdW-DF2 against r²SCAN+rVV10": {"on_each_member's_sign": {"agree": 3, "disagree": 0}, "on_each_pair's_order": {"agree": 2, "disagree": 0, "too_close_to_tell": 1}, "mean_difference": -0.123, "mean_absolute_difference_as_percent_of_the_mean_size": 11.2, "mean_absolute_difference_in_changes_between_members_as_percent_of_their_mean_size": 51.9}, "RPBE against r²SCAN+rVV10": {"on_each_member's_sign": {"agree": 3, "disagree": 0}, "on_each_pair's_order": {"agree": 0, "disagree": 2, "too_close_to_tell": 1}, "mean_difference": 0.0967, "mean_absolute_difference_as_percent_of_the_mean_size": 34.2, "mean_absolute_difference_in_changes_between_members_as_percent_of_their_mean_size": 303.7}}}, {"quantity": "the saddle's energy from the gas, in eV", "methods_and_checks": ["Plane-wave PAW DFT on slabs in VASP 6.6.1, with no zero-point terms. A learned potential proposed the structures, r²SCAN+rVV10 converged them, and any other method is a single point on those. This sort of step missed our check against measurements. Against 4 measured apparent activation energies, of silanes with silica's OH and of water with Al–CH₃, with zero-point terms added, r²SCAN+rVV10 was off by 0.27 eV on average (31% of their mean size), and too low in 2. On the same structures the error was 0.26 eV (30%) in HSE06-D3(BJ), 0.28 eV (33%) in rev-vdW-DF2, 0.48 eV (56%) in RPBE. Of 5 differences over 0.3 eV between those cases, r²SCAN+rVV10 had the right sign in 3, and was off by 0.45 eV (55%) on average. One reference was measured in supercritical CO₂, and one is our slope through two measured rates. No barrier of a metal precursor, or on a nitride, was checked. As a rough test of energies, one molecule's ligand exchanges in r²SCAN+rVV10 released this share of a whole cycle's measured heat, which includes the film's condensation: 72% for Al₂O₃. These checks, and any counts of repeated searches, are from calculations in our DFT code, another code. On our DFT code's structures for 81 cases, VASP's barriers and energies differed from that code's by a mean 0.016 eV in r²SCAN+rVV10 (1.4% of their mean size), by 0.009 eV or less in HSE06-D3(BJ) and RPBE (under 1%), and by 0.031 eV in rev-vdW-DF2 (3%). In the 38 quickest of 64 cases that were repeated whole, r²SCAN+rVV10's values differed by a median 0.013 eV (1%). But three of those searches ended with another path or site, and had values up to fourfold, or 1.5 eV, apart. RPBE has no dispersion term, so can put a state that dispersion binds, as it does a large adsorbed molecule, far too high. The methods' agreement is therefore also counted without it."], "members": [{"member": "Si", "r²SCAN+rVV10": 0.64, "HSE06-D3(BJ)": 0.66, "rev-vdW-DF2": 0.64, "RPBE": 1.4}, {"member": "Ti", "r²SCAN+rVV10": 0.17, "HSE06-D3(BJ)": 0.22, "rev-vdW-DF2": 0.26, "RPBE": 1.37}, {"member": "Zr", "r²SCAN+rVV10": -0.39, "HSE06-D3(BJ)": -0.36, "rev-vdW-DF2": -0.29, "RPBE": 0.82}], "agreement": {"margin": 0.03, "all methods but RPBE": {"on_each_member's_sign": {"agree": 3, "disagree": 0}, "on_each_pair's_order": {"agree": 3, "disagree": 0}}, "all methods": {"on_each_member's_sign": {"agree": 2, "disagree": 1}, "on_each_pair's_order": {"agree": 2, "disagree": 0, "too_close_to_tell": 1}}, "HSE06-D3(BJ) against r²SCAN+rVV10": {"on_each_member's_sign": {"agree": 3, "disagree": 0}, "on_each_pair's_order": {"agree": 3, "disagree": 0}, "mean_difference": 0.0333, "mean_absolute_difference_as_percent_of_the_mean_size": 8.3, "mean_absolute_difference_in_changes_between_members_as_percent_of_their_mean_size": 2.9}, "rev-vdW-DF2 against r²SCAN+rVV10": {"on_each_member's_sign": {"agree": 3, "disagree": 0}, "on_each_pair's_order": {"agree": 3, "disagree": 0}, "mean_difference": 0.0633, "mean_absolute_difference_as_percent_of_the_mean_size": 15.8, "mean_absolute_difference_in_changes_between_members_as_percent_of_their_mean_size": 9.7}, "RPBE against r²SCAN+rVV10": {"on_each_member's_sign": {"agree": 2, "disagree": 1}, "on_each_pair's_order": {"agree": 2, "disagree": 0, "too_close_to_tell": 1}, "mean_difference": 1.06, "mean_absolute_difference_as_percent_of_the_mean_size": 264.2, "mean_absolute_difference_in_changes_between_members_as_percent_of_their_mean_size": 43.7}}}, {"quantity": "the adsorption energy, in eV", "methods_and_checks": ["Plane-wave PAW DFT on slabs in VASP 6.6.1, with no zero-point terms. A learned potential proposed the structures, r²SCAN+rVV10 converged them, and any other method is a single point on those. This sort of step missed our check against measurements. Against 4 measured apparent activation energies, of silanes with silica's OH and of water with Al–CH₃, with zero-point terms added, r²SCAN+rVV10 was off by 0.27 eV on average (31% of their mean size), and too low in 2. On the same structures the error was 0.26 eV (30%) in HSE06-D3(BJ), 0.28 eV (33%) in rev-vdW-DF2, 0.48 eV (56%) in RPBE. Of 5 differences over 0.3 eV between those cases, r²SCAN+rVV10 had the right sign in 3, and was off by 0.45 eV (55%) on average. One reference was measured in supercritical CO₂, and one is our slope through two measured rates. No barrier of a metal precursor, or on a nitride, was checked. As a rough test of energies, one molecule's ligand exchanges in r²SCAN+rVV10 released this share of a whole cycle's measured heat, which includes the film's condensation: 72% for Al₂O₃. These checks, and any counts of repeated searches, are from calculations in our DFT code, another code. On our DFT code's structures for 81 cases, VASP's barriers and energies differed from that code's by a mean 0.016 eV in r²SCAN+rVV10 (1.4% of their mean size), by 0.009 eV or less in HSE06-D3(BJ) and RPBE (under 1%), and by 0.031 eV in rev-vdW-DF2 (3%). In the 38 quickest of 64 cases that were repeated whole, r²SCAN+rVV10's values differed by a median 0.013 eV (1%). But three of those searches ended with another path or site, and had values up to fourfold, or 1.5 eV, apart. RPBE has no dispersion term, so can put a state that dispersion binds, as it does a large adsorbed molecule, far too high. The methods' agreement is therefore also counted without it."], "members": [{"member": "Si", "r²SCAN+rVV10": -0.45, "HSE06-D3(BJ)": -0.52, "rev-vdW-DF2": -0.41, "RPBE": 0.29}, {"member": "Ti", "r²SCAN+rVV10": -0.71, "HSE06-D3(BJ)": -0.71, "rev-vdW-DF2": -0.52, "RPBE": 0.52}, {"member": "Zr", "r²SCAN+rVV10": -1.29, "HSE06-D3(BJ)": -1.29, "rev-vdW-DF2": -1.07, "RPBE": 0.02}], "agreement": {"margin": 0.03, "all methods but RPBE": {"on_each_member's_sign": {"agree": 3, "disagree": 0}, "on_each_pair's_order": {"agree": 3, "disagree": 0}}, "all methods": {"on_each_member's_sign": {"agree": 0, "disagree": 2, "too_close_to_tell": 1}, "on_each_pair's_order": {"agree": 2, "disagree": 1}}, "HSE06-D3(BJ) against r²SCAN+rVV10": {"on_each_member's_sign": {"agree": 3, "disagree": 0}, "on_each_pair's_order": {"agree": 3, "disagree": 0}, "mean_difference": -0.0233, "mean_absolute_difference_as_percent_of_the_mean_size": 2.9, "mean_absolute_difference_in_changes_between_members_as_percent_of_their_mean_size": 8.3}, "rev-vdW-DF2 against r²SCAN+rVV10": {"on_each_member's_sign": {"agree": 3, "disagree": 0}, "on_each_pair's_order": {"agree": 3, "disagree": 0}, "mean_difference": 0.15, "mean_absolute_difference_as_percent_of_the_mean_size": 18.4, "mean_absolute_difference_in_changes_between_members_as_percent_of_their_mean_size": 21.4}, "RPBE against r²SCAN+rVV10": {"on_each_member's_sign": {"agree": 0, "disagree": 2, "too_close_to_tell": 1}, "on_each_pair's_order": {"agree": 2, "disagree": 1}, "mean_difference": 1.09, "mean_absolute_difference_as_percent_of_the_mean_size": 133.9, "mean_absolute_difference_in_changes_between_members_as_percent_of_their_mean_size": 67.9}}}, {"quantity": "the reaction energy, in eV", "methods_and_checks": ["Plane-wave PAW DFT on slabs in VASP 6.6.1, with no zero-point terms. A learned potential proposed the structures, r²SCAN+rVV10 converged them, and any other method is a single point on those. This sort of step missed our check against measurements. Against 4 measured apparent activation energies, of silanes with silica's OH and of water with Al–CH₃, with zero-point terms added, r²SCAN+rVV10 was off by 0.27 eV on average (31% of their mean size), and too low in 2. On the same structures the error was 0.26 eV (30%) in HSE06-D3(BJ), 0.28 eV (33%) in rev-vdW-DF2, 0.48 eV (56%) in RPBE. Of 5 differences over 0.3 eV between those cases, r²SCAN+rVV10 had the right sign in 3, and was off by 0.45 eV (55%) on average. One reference was measured in supercritical CO₂, and one is our slope through two measured rates. No barrier of a metal precursor, or on a nitride, was checked. As a rough test of energies, one molecule's ligand exchanges in r²SCAN+rVV10 released this share of a whole cycle's measured heat, which includes the film's condensation: 72% for Al₂O₃. These checks, and any counts of repeated searches, are from calculations in our DFT code, another code. On our DFT code's structures for 81 cases, VASP's barriers and energies differed from that code's by a mean 0.016 eV in r²SCAN+rVV10 (1.4% of their mean size), by 0.009 eV or less in HSE06-D3(BJ) and RPBE (under 1%), and by 0.031 eV in rev-vdW-DF2 (3%). In the 38 quickest of 64 cases that were repeated whole, r²SCAN+rVV10's values differed by a median 0.013 eV (1%). But three of those searches ended with another path or site, and had values up to fourfold, or 1.5 eV, apart. RPBE has no dispersion term, so can put a state that dispersion binds, as it does a large adsorbed molecule, far too high. The methods' agreement is therefore also counted without it."], "members": [{"member": "Si", "note": "In RPBE another of its products lies lower.", "r²SCAN+rVV10": -0.22, "HSE06-D3(BJ)": -0.28, "rev-vdW-DF2": -0.19, "RPBE": 0.27}, {"member": "Ti", "r²SCAN+rVV10": -0.04, "HSE06-D3(BJ)": -0.11, "rev-vdW-DF2": 0.05, "RPBE": 0.6}, {"member": "Zr", "r²SCAN+rVV10": -0.34, "HSE06-D3(BJ)": -0.37, "rev-vdW-DF2": -0.26, "RPBE": 0.33}], "agreement": {"margin": 0.03, "all methods but RPBE": {"on_each_member's_sign": {"agree": 2, "disagree": 1}, "on_each_pair's_order": {"agree": 3, "disagree": 0}}, "all methods": {"on_each_member's_sign": {"agree": 0, "disagree": 3}, "on_each_pair's_order": {"agree": 2, "disagree": 1}}, "HSE06-D3(BJ) against r²SCAN+rVV10": {"on_each_member's_sign": {"agree": 3, "disagree": 0}, "on_each_pair's_order": {"agree": 3, "disagree": 0}, "mean_difference": -0.0533, "mean_absolute_difference_as_percent_of_the_mean_size": 26.7, "mean_absolute_difference_in_changes_between_members_as_percent_of_their_mean_size": 13.3}, "rev-vdW-DF2 against r²SCAN+rVV10": {"on_each_member's_sign": {"agree": 2, "disagree": 1}, "on_each_pair's_order": {"agree": 3, "disagree": 0}, "mean_difference": 0.0667, "mean_absolute_difference_as_percent_of_the_mean_size": 33.3, "mean_absolute_difference_in_changes_between_members_as_percent_of_their_mean_size": 20.0}, "RPBE against r²SCAN+rVV10": {"on_each_member's_sign": {"agree": 0, "disagree": 3}, "on_each_pair's_order": {"agree": 2, "disagree": 1}, "mean_difference": 0.6, "mean_absolute_difference_as_percent_of_the_mean_size": 300.0, "mean_absolute_difference_in_changes_between_members_as_percent_of_their_mean_size": 60.0}}}]}